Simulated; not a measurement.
{"formula": "MgVPd4", "space_group": "P4/mmm", "property": "plasma frequency and Fermi velocity", "method": {"name": "r²SCAN", "program": "The DFT code and BoltzTraP2 26.3.1", "known_error": "In our tests on 28 metals, its plasma frequencies missed the measured ones by 13% in the median and were mostly too high, most of all in the magnets Fe and FeSn, at 1.7 and 2.6 times the measured."}, "notes": ["BoltzTraP2 interpolated the bands from 3744 irreducible k-points. The sums over the Fermi surface are at 300 K, without spin–orbit coupling, averaged over magnetic domains. The plasma frequency is Drude's, unscreened. All electrons are taken to have one mean free path λ, which isn't calculated. Correlations that make electrons heavier are left out.", "These are the figures of the magnetic order that is given, and can change much with that order.", "The remaining notes are on the crystal's structure and ground state.", "r²SCAN can give a metal moments that are too large, or that the real one lacks, and can choose the wrong order."], "caution": "The crystal's structure or ground state is in some doubt; see the notes after the results.", "values": {"plasma_frequency_eV": 4.64, "rms_fermi_velocity_1e5_m_per_s": 4.01, "resistivity_times_mean_free_path_1e-16_ohm_m2": 10.8, "lowest_plasma_frequency_eV": 2.67, "highest_plasma_frequency_eV": 5.37, "resistivity_times_mean_free_path_along_best_axis_1e-16_ohm_m2": 8.26, "resistivity_times_mean_free_path_along_worst_axis_1e-16_ohm_m2": 28.1}, "structure": {"cell": {"a": 2.816, "c": 11.304}, "sites": [["Mg", "1a", 0, 0, 0], ["V", "1d", 0.5, 0.5, 0.5], ["Pd", "2g", 0, 0, 0.341], ["Pd", "2h", 0.5, 0.5, 0.1627]], "relaxed_in": "r²SCAN", "starting_structure": "a calculated one from the Alexandria database"}, "ground_state": {"method": "r²SCAN", "program": "dft", "energy_above_hull_meV_per_atom": 70, "magnetic_order": "antiferromagnetic"}, "notes_on_the_results": {"notes": ["The plasma frequency is 5.37 eV in the ab plane and 2.67 along c, with a root mean square of 4.64. On their own k-mesh, these sums have 0.77 states per eV and atom at the Fermi level.", "The resistivity times λ is 8.26 × 10⁻¹⁶ Ω m² in the ab plane and 28.1 along c, with a harmonic mean of 10.8.", "The remaining notes are on the crystal's structure and ground state.", "In its magnetic order, a distortion strains the crystal by up to 0.4%, which is averaged out in the structure that is given."]}, "run_times": {"this_property": ["r²SCAN single point with band energies, 21 runs (12 atoms, 546 k-points, spin-polarised): from 20 s (bands at 345 k-points) to 85 s (bands at 320 k-points) on 16 vCPUs, summing to 18 min.", "BoltzTraP2, band interpolation and Boltzmann transport, 4 runs (12 atoms, 26 bands): from 7 s (84 irreducible k-points) to 21 s (1,377 irreducible k-points) on 4 vCPUs, summing to 49 s.", "BoltzTraP2, band interpolation and Boltzmann transport (12 atoms, 26 bands, 3,744 irreducible k-points): 67 s on 32 vCPUs (AMD EPYC).", "Together these used 5.5 vCPU-hours."]}}